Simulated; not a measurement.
{"formula": "BaNi2Sn", "space_group": "R-3m", "property": "orbital make-up of the electronic states", "method": {"name": "r²SCAN, with Löwdin's projections of the states", "program": "our DFT code", "known_error": "In our tests on 61 crystals, our DFT code and VASP agreed within 0.05 eV on a centre and 1 point on a share nine times in ten, but another choice of orbitals often changes a share by 10 to 60% of itself, and typically moves a centre by 0.1 eV, or by 0.3 for an early metal's d and 0.7 for a metal's p."}, "notes": ["Our DFT code projects the states on free atoms' orbitals, made orthogonal by Löwdin's method, and our own script averages over energy, so counts and shares are approximate.", "A shell's centre is the mean energy of the middle 80% of its filled states, over all its element's atoms, and its marks are the means around their 10% and 90% points. Its count includes its share of the bonds, so a formally empty shell has one too.", "Energies are from the Fermi level, and states are counted down to −12 eV, or −17 for Ba 5p, Sn 5s and Sn 5p. A shell may have gaps between its marks, so its centre is a mean and needn't be a level. Weight in a distant band can pull a mark far out, and the centre too.", "Densities of states are of both spins, and are converged to about 5%, except beside narrow peaks and in dips. Those at the Fermi level are averaged over about 0.1 eV, so beside a steep edge they take in its tail.", "The rest of the states lies in shells that aren't named, such as most elements' outer s, or in no orbital, as between the atoms. Most metals' empty p shells aren't projected on, so their neighbours' counts and shares take in part of that weight.", "The empty d shell of Ba is projected on for the shares, and not for the counts.", "The d shell of Ba is wide enough to take in part of the neighbours' states, so its weight at the Fermi level can be too high.", "These states are calculated without spin–orbit coupling, which would split Ba 5p and Sn 5p."], "structure": {"cell": {"a": 4.387, "c": 16.726}, "sites": [["Ba", "3a", 0, 0, 0], ["Ni", "6c", 0, 0, 0.1847], ["Sn", "3b", 0, 0, 0.5]], "relaxed_in": "r²SCAN", "starting_structure": "a calculated one from the Alexandria database"}, "values": {"filled_shells": {"Ba 5p": {"electrons_per_atom": 6.0, "centre_eV": -13.95, "lower_mark_eV": -14.2, "upper_mark_eV": -13.7}, "Ni 3d": {"electrons_per_atom": 9.0, "centre_eV": -1.6, "lower_mark_eV": -2.8, "upper_mark_eV": -0.7}, "Sn 5s": {"electrons_per_atom": 1.5, "centre_eV": -8.09, "lower_mark_eV": -9.0, "upper_mark_eV": -4.9}, "Sn 5p": {"electrons_per_atom": 3.5, "centre_eV": -2.96, "lower_mark_eV": -5.0, "upper_mark_eV": -0.7}}, "states_at_the_fermi_level_per_eV_per_atom": 0.75, "mean_states_per_eV_per_atom_in_ranges_from_the_fermi_level": {"−1.5 to 0 eV": 1.59, "−0.3 to 0 eV": 0.69, "0 to 0.3 eV": 0.8, "0 to 1.5 eV": 0.6}, "shares_at_the_fermi_level_percent": {"Ni 3d": 53, "Sn 5p": 19, "Ba 5d": 16, "Sn 5s": 1, "the rest": 11}, "states_at_the_fermi_level_per_eV_per_atom_of_its_element": {"Ba 5d": 0.49, "Ni 3d": 0.79, "Sn 5s": 0.022, "Sn 5p": 0.58}}, "ground_state": {"method": "r²SCAN", "program": "our DFT code", "energy_above_hull_meV_per_atom": 122, "magnetic_order": "none"}, "notes_on_the_results": {"notes": ["Within 1.5 eV of the Fermi level the density of states, per eV and atom and averaged over about 0.1 eV, is highest (3.31) at −0.95 eV. It stays above half of that from −2.18 to −0.78 eV, which reaches beyond those 1.5 eV. Within 1.5 eV of the Fermi level it is lowest (0.40) at +0.55 eV."]}, "run_times": {"this_property": ["Our DFT code, r²SCAN single point with density of states, 2 runs (4 atoms, 10×10×10 k-mesh, 18×18×18 k-mesh for the density of states): 13 to 17 s each on 16 vCPUs (AMD EPYC).", "Of these, the runs added for the analysis of the shells (methods run: r²SCAN) used 3.5 vCPU-minutes.", "Of these, the runs added for the analysis of the Fermi level (methods run: r²SCAN) used 4.5 vCPU-minutes.", "A calculation may also rest on runs that weren't added for it."]}}